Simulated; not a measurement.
{"formula": "C8H8BiCl3N4", "space_group": "P-1", "property": "one free layer's structure and bands, and the energy to peel it off the crystal", "method": {"name": "r²SCAN+rVV10, with HSE06 for the gap that is marked so", "program": "dft", "known_error": "In our tests its exfoliation energies lay within the wide scatter of measurements for three crystals and 35% under the one measurement for a fourth, the gaps of 11 monolayers were on average a fifth narrower than tunnelling spectra give on a substrate (which itself narrows them), and the ionisation energies of three dichalcogenides were within 0.15 eV of the usual values on a substrate, so that with the narrow gaps their affinities came out 0.4 to 0.6 eV too large, while wide-gap BN's ionisation energy was 1.5 eV too small. Those tests were all without HSE06."}, "notes": ["Here k is in the reciprocal vectors of the layer's cell.", "The layer's other figures leave out spin–orbit coupling.", "The shortest contact between the crystal's layers is N–H.", "The layer was relaxed with about 14 Å of vacuum between its images, keeping its symmetry, and wasn't tested for distortions or unstable vibrations. Its cell is converged to about 0.3% by its stress, with any steps made between relaxations in fixed cells.", "The space group and the ground state are the bulk crystal's, as are the sizes of the errors in the later notes, though their warnings about the method hold for the layer too."], "caution": "Some of these results are doubtful; see the notes after them.", "structure": {"free_layer": {"layer_group_in_its_standard_setting": "p-1", "cell": {"a": 7.735, "b": 9.66, "gamma": 111.22}, "columns": ["element", "x", "y", "height_Å"], "atoms": [["Bi", 0.1244, 0.1634, -1.615], ["Bi", 0.8756, 0.8366, 1.615], ["C", 0.1573, 0.8854, -5.438], ["C", 0.4585, 0.0231, -5.027], ["C", 0.1026, 0.9502, -4.359], ["C", 0.4072, 0.0894, -3.94], ["C", 0.8855, 0.4152, -0.925], ["C", 0.3775, 0.9169, -0.889], ["C", 0.8467, 0.5275, -0.276], ["C", 0.4988, 0.8635, -0.233], ["C", 0.5012, 0.1365, 0.233], ["C", 0.1533, 0.4725, 0.276], ["C", 0.6225, 0.0831, 0.889], ["C", 0.1144, 0.5848, 0.925], ["C", 0.5928, 0.9106, 3.94], ["C", 0.8974, 0.0498, 4.359], ["C", 0.5415, 0.9769, 5.027], ["C", 0.8427, 0.1146, 5.438], ["N", 0.3346, 0.9211, -5.779], ["N", 0.2289, 0.0521, -3.612], ["N", 0.3793, 0.0533, -0.656], ["N", 0.0387, 0.388, -0.644], ["N", 0.9613, 0.612, 0.644], ["N", 0.6207, 0.9467, 0.656], ["N", 0.7711, 0.9478, 3.612], ["N", 0.6654, 0.0789, 5.779], ["H", 0.0546, 0.8023, -6.039], ["H", 0.6038, 0.0539, -5.281], ["H", 0.9586, 0.9214, -4.084], ["H", 0.5087, 0.1729, -3.338], ["H", 0.794, 0.3475, -1.686], ["H", 0.2762, 0.8491, -1.6], ["H", 0.7218, 0.5486, -0.506], ["H", 0.4985, 0.753, -0.425], ["H", 0.5015, 0.247, 0.425], ["H", 0.2782, 0.4514, 0.506], ["H", 0.7238, 0.1509, 1.6], ["H", 0.2061, 0.6525, 1.686], ["H", 0.4913, 0.827, 3.338], ["H", 0.0414, 0.0786, 4.084], ["H", 0.3962, 0.9461, 5.281], ["H", 0.9454, 0.1977, 6.039], ["Cl", 0.8897, 0.1832, -3.387], ["Cl", 0.4273, 0.3906, -2.077], ["Cl", 0.9081, 0.8589, -1.345], ["Cl", 0.0919, 0.1411, 1.345], ["Cl", 0.5727, 0.6094, 2.077], ["Cl", 0.1103, 0.8168, 3.387]], "relaxed_in": "r²SCAN+rVV10"}, "bulk_crystal": {"cell": {"a": 7.705, "b": 9.667, "c": 9.765, "alpha": 107.05, "beta": 111.55, "gamma": 98.9}, "sites": [["Bi", "2i", 0.1938, 0.1811, 0.2328], ["C", "2i", 0.0732, 0.894, 0.541], ["C", "2i", 0.1375, 0.9649, 0.4563], ["C", "2i", 0.2895, 0.4898, 0.1456], ["C", "2i", 0.3234, 0.4332, 0.747], ["C", "2i", 0.3906, 0.6109, 0.1293], ["C", "2i", 0.4018, 0.093, 0.9529], ["C", "2i", 0.4223, 0.5558, 0.7305], ["C", "2i", 0.4955, 0.0202, 0.8695], ["N", "2i", 0.0641, 0.0706, 0.4152], ["N", "2i", 0.3839, 0.4058, 0.2143], ["N", "2i", 0.4073, 0.0728, 0.0836], ["N", "2i", 0.416, 0.3503, 0.8178], ["H", "2i", 0.1315, 0.8069, 0.5727], ["H", "2i", 0.1327, 0.4595, 0.1044], ["H", "2i", 0.166, 0.4039, 0.7024], ["H", "2i", 0.2498, 0.9359, 0.4221], ["H", "2i", 0.3116, 0.6776, 0.0721], ["H", "2i", 0.3236, 0.1685, 0.9136], ["H", "2i", 0.3454, 0.622, 0.6718], ["H", "2i", 0.4922, 0.0371, 0.7637], ["Cl", "2i", 0.0413, 0.8444, 0.0797], ["Cl", "2i", 0.0352, 0.3824, 0.3334], ["Cl", "2i", 0.4833, 0.767, 0.5205]], "relaxed_in": "r²SCAN+rVV10", "starting_structure": "a measured one from the Crystallography Open Database"}}, "values": {"exfoliation_energy_meV_per_Å2": 20.9, "exfoliation_energy_meV_per_atom": 30, "layer_band_gap_eV": 2.64, "layer_gap_is_direct": null, "layer_least_direct_gap_eV": 2.66, "layer_least_direct_gap_at": "k = (0.5, −0.5)", "layer_band_gap_hse06_eV": 3.57, "layer_band_gap_with_spin_orbit_eV": 2.62, "layer_ionisation_energy_eV": 6.47, "layer_electron_affinity_eV": 3.83, "layer_magnetic_order": "none", "layer_thickness_between_outermost_nuclei_Å": 12.08, "layer_strain_when_freed_percent": {"least": -1.1, "greatest": 0.6}, "layer_spacing_in_the_crystal_Å": 8.83, "shortest_contact_between_layers_Å": 2.35}, "ground_state": {"method": "r²SCAN+rVV10", "program": "dft", "energy_above_hull_meV_per_atom": 244, "magnetic_order": "none"}, "notes_on_the_results": {"notes": ["The crystal's layers may have a better stacking, from which peeling would take more, but the search for it didn't settle.", "The layer's gap comes out indirect, with its valence top at k = (0.5, −0.5) and its conduction bottom at Γ, but by under 0.1 eV, too little for the method to settle.", "In HSE06, by the DFT code, at the same positions and without spin–orbit coupling, the layer's gap is 3.57 eV, direct or nearly so. The crystal's gap in HSE06 is 3.68 eV.", "In the DFT code's r²SCAN+rVV10, the layer's gap is 2.62 eV with spin–orbit coupling and 2.64 eV without.", "The remaining notes are on the crystal's structure and ground state.", "Spin–orbit coupling narrows the gap in r²SCAN+rVV10 little, if at all. In our tests on such compounds of Pb, Bi or Po, that gap was typically 20 to 30% narrower than HSE06's, which may itself be too wide."]}, "run_times": {"this_property": ["r²SCAN+rVV10 single point, 13 runs (48 atoms): from 10 s to 18 s (both of those: 3×3×3 k-mesh) on 16 vCPUs (AMD EPYC), summing to 3.0 min.", "r²SCAN+rVV10 relaxation in a fixed cell, 6 runs (48 atoms, 9 k-points, cell with vacuum): from 27 s (6 steps) to 82 s (20 steps) on 16 vCPUs (AMD EPYC), summing to 4.5 min.", "r²SCAN+rVV10 single point with band energies, 6 runs (48 atoms, 9 k-points, cell with vacuum): from 30 s (bands at 30 k-points) to 57 s (bands at 55 k-points) on 16 vCPUs (AMD EPYC), summing to 4.0 min.", "HSE06 single point with band energies, 2 runs (48 atoms, bands at 2 k-points): 27 s (18 k-points) and 36 s (6 k-points, cell with vacuum) on 32 vCPUs (AMD EPYC).", "r²SCAN+rVV10+SOC single point with band energies (48 atoms, 6 k-points, bands at 12 k-points, cell with vacuum): 45 s on 16 vCPUs (AMD EPYC).", "Together these used 3.8 vCPU-hours."]}}